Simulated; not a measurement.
{"formula": "W2SeS3", "space_group": "P-6m2", "property": "dielectric response", "method": {"name": "r²SCAN perturbation theory for the field, and r²SCAN+rVV10 finite displacements for the vibrations, at 0 K", "program": "dft"}, "notes": ["In our tests on crystals that have gaps under 1.5 eV and no Pb or Bi, the electronic permittivity was up to 40% off.", "The indices and the reflectance, at normal incidence, hold well below the gap and above the vibrations, and the polarisability is by Clausius and Mossotti's relation. A single permittivity is a mean over directions, and the single index and the reflectance follow from the mean electronic permittivity. The principal indices are listed lowest first, and the birefringence is their spread.", "Tensors have x along a and y in the plane of a and b, and a Born tensor is that of the atom at its site's listed position, with a row for each direction of the field. An element's sites are numbered in the structure's order.", "The listed frequencies are harmonic, at Γ and transverse, with each degenerate set given once. Stability away from Γ wasn't calculated.", "The static permittivity is for a cell that keeps its shape, so it leaves out any part from a piezoelectric strain.", "The values leave out spin–orbit coupling.", "The remaining notes are on the crystal's structure and ground state.", "With spin–orbit coupling a gap in r²SCAN+rVV10 is usually too narrow, so it needn't be nearer the real one than the gap without."], "caution": "Some of these results are doubtful; see the notes after them.", "values": {"static_permittivity": 11.1, "electronic_permittivity": 11.0, "ionic_permittivity": 0.05, "refractive_index": 3.32, "principal_refractive_indices": [2.383, 3.697, 3.697], "birefringence": 1.314, "reflectance_below_the_gap": 0.288, "electronic_polarisability_Å3_per_formula_unit": 20.6, "static_permittivity_tensor": [[13.7, 0, 0], [0, 13.7, 0], [0, 0, 5.7]], "electronic_permittivity_tensor": [[13.7, 0, 0], [0, 13.7, 0], [0, 0, 5.68]], "born_charges_e": [{"site": "W1", "mean": -0.38, "tensor": [[-0.39, 0, 0], [0, -0.39, 0], [0, 0, -0.35]]}, {"site": "W2", "mean": -0.94, "tensor": [[-1.18, 0, 0], [0, -1.18, 0], [0, 0, -0.46]]}, {"site": "W3", "mean": -0.38, "tensor": [[-0.38, 0, 0], [0, -0.38, 0], [0, 0, -0.37]]}, {"site": "Se", "mean": 0.46, "tensor": [[0.59, 0, 0], [0, 0.59, 0], [0, 0, 0.21]]}, {"site": "S1", "mean": 0.19, "tensor": [[0.19, 0, 0], [0, 0.19, 0], [0, 0, 0.17]]}, {"site": "S2", "mean": 0.2, "tensor": [[0.19, 0, 0], [0, 0.19, 0], [0, 0, 0.21]]}, {"site": "S3", "mean": 0.19, "tensor": [[0.19, 0, 0], [0, 0.19, 0], [0, 0, 0.18]]}], "infrared_active_frequencies_cm-1": [16, 24, 28, 42, 253, 294, 317, 351, 352, 422, 433, 437], "permittivity_that_each_adds": [0.0, 0.0, 0.0, 0.0, 0.04, 0.0, 0.0, 0.01, 0.0, 0.0, 0.0, 0.0], "other_optical_frequencies_cm-1": [18, 31, 178, 255, 293, 295, 351, 420, 424, 435], "highest_polar_longitudinal_frequency_cm-1": 437}, "structure": {"cell": {"a": 3.2, "c": 25.322}, "sites": [["W", "1a", 0, 0, 0], ["W", "1b", 0, 0, 0.5], ["W", "2h", "1/3", "2/3", 0.2457], ["Se", "2h", "1/3", "2/3", 0.4328], ["S", "2g", 0, 0, 0.1844], ["S", "2g", 0, 0, 0.307], ["S", "2h", "1/3", "2/3", 0.0613]], "relaxed_in": "r²SCAN+rVV10", "starting_structure": "a calculated one from the Alexandria database"}, "ground_state": {"method": "r²SCAN+rVV10", "program": "dft", "energy_above_hull_meV_per_atom": 10, "magnetic_order": "none"}, "notes_on_the_results": {"notes": ["The least direct gap is only 1.14 eV in r²SCAN, whose gaps are usually too narrow, so the electronic permittivity and the figures that follow from it may be too large. In our tests r²SCAN's ε∞ was 7% above measurement in GaAs, but 29% in Cu₂O, whose band edge has d states.", "Of the 0.05 that the ions add to the mean permittivity, 0.04 comes from the vibration at 253 cm⁻¹ (kinetic energy 54% Se and 46% W) and 0.01 from that at 351 cm⁻¹ (74% S and 26% W). The polar vibrations' mean frequency, weighted by what each adds and taken over inverse squares, is 276 cm⁻¹. That leaves out those under 253 cm⁻¹, which together add under 0.01.", "The lowest optical vibration's kinetic energy is 64% W, 24% Se and 12% S, and the highest one's 75% S and 25% W.", "The lowest frequency is too near zero to tell whether the crystal would distort, since for such a vibration a real one under 20 cm⁻¹ can't be told from an imaginary one.", "The remaining notes are on the crystal's structure and ground state.", "The crystal's relaxation began in space group P3m1 with 12 atoms in the primitive cell, and ended within 0.03 Å of the higher symmetry of space group P-6m2.", "At its size, the gap in r²SCAN+rVV10 is typically 20 to 40% too narrow, by our tests, and can be under half the real one."], "on_the_method": {"known_error": "In our tests against measurements, in r²SCAN, electronic permittivities over 5, in transition metals' compounds, were typically 16% too high (12 crystals), and static ones under 20 in those compounds were 13% off (10, mostly measured at room temperature)."}}, "run_times": {"this_property": ["r²SCAN+rVV10 finite-difference Γ-point phonons with their ground state (12 atoms, 200 k-points): 1.9 min on 16 vCPUs (AMD EPYC).", "r²SCAN DFPT permittivity and Born charges with their ground state (12 atoms, 200 k-points, 200-point k-mesh for the density and further k-points of its own for the field's response): 34 s on 16 vCPUs (AMD EPYC).", "Together these used 40 vCPU-minutes."]}}